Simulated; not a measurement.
{"property": "capture of carriers at a defect's level", "host": "4H-SiC", "formula": "SiC", "space_group": "P6_3mc", "defect": "an interstitial H", "symbol": "H_i", "level": "(0/-1)", "series": ["Capture at the levels of H_i in 4H-SiC", "Capture at the (0/-1) level of H_i in 4H-SiC, alone and with a neighbouring defect", "Capture at the (0/-1) level of interstitials in 4H-SiC", "Capture at the (0/-1) level of interstitial H, in several hosts"], "method": "Every value is calculated by DFT, and not measured, in our plane-wave PAW DFT code. Each is under its method's name: the screened hybrid HSE06; DD-r²SCAN, which is r²SCAN with a share of 1/ε∞ = 0.151 of unscreened exact exchange; the middle-range hybrid HISS; or plain r²SCAN, whose gap is too narrow. The cell has 160 sites, on r²SCAN's lattice, with a shifted 2×2×2 k-mesh and smooth cutoffs centred on 480 eV (HSE06 and HISS) and 510 eV (DD-r²SCAN and r²SCAN). Each charge's start came from a search of many sites, shapes and spins in r²SCAN and HSE06, on an earlier build. HSE06 relaxed those starts. To find two states that a downhill path joins, one charge's structure is then given the other charge and relaxed. Each method relaxed both states at those spins, and followed each along the line through the minima, with closed shells kept unpolarised. Lower electronic states were searched for at both minima's structures, and not at the other points. The points take a looser SCF tolerance than the default, which moved a test's energy by under 0.2 meV. Where the carrier leaves its orbital on the defect, the difference of the two curves is extended as a straight line. Levels have Kumagai and Oba's correction (Phys. Rev. B 89, 195205), and count from that method's own band edges. The ions beyond the cell are added, as a second vibration that a point charge displaces, to the relaxation energies, Huang–Rhys factors, light, barriers and cross-sections. Cross-sections follow Alkauskas, Yan and Van de Walle (Phys. Rev. B 90, 075202), on each method's anharmonic curves. All take HSE06's electron–phonon coupling with the bands within 26 meV of the edge, uncorrected for the cell's charge, and a point charge's Sommerfeld factor at HSE06's harmonic mean mass. That analysis is by our own code. There is no spin–orbit coupling, dispersion term, vibrational entropy or narrowing of the gap by vibrations.", "lab_check": {"result": "This kind missed most of the marks that were set before it was compared with measurements. Only its levels passed. The figures are HSE06's, mostly for Si, Ge and GaN, and no gate oxide or silicon nitride was checked.", "levels": "Passed in HSE06 and DD-r²SCAN, and missed in the other two. 55 of 57 were found, and missed by 0.13 eV on average (10% of the gap), and by up to 0.67. DD-r²SCAN's missed by 0.13, HISS's by 0.18 and r²SCAN's by 0.28. Differences within a host missed by 0.14 eV, which is 90% of their mean size, though those over 0.2 eV had the right sign in 93% of pairs. The only three in oxides (Ga₂O₃ and ZnO) were all about 0.4 eV too shallow (34 to 71% of their depth). HSE06's gaps of GaN and AlN are 8% too narrow, and the other hybrids' 5 to 16% too wide. Oxides' gaps may be further off.", "relaxation_energies": "Missed. 20 were too large by 0.17 eV on average (53% of the measured mean), as an offset and not a factor, and the other hybrids' were larger still. In GaN about 0.07 eV of that comes from how the measured ones are defined. Changes within a host were good to 28%, and those over 0.1 eV had the right sign in 96% of pairs. Ten phonon energies were 37% too low, largely as they leave out the ions beyond the cell.", "light": "Missed. All 16 energies were too low, by 0.45 eV on average (17%; DD-r²SCAN's missed by 12% and HISS's by 11%) and by up to 1.3 in ZnO, though changes over 0.2 eV within a host all had the right sign. Ten widths in GaN were within 11% on average, but their order was unreliable.", "cross_sections": "Missed badly. 30 of 44 got a value. The 16 that release under three times their relaxation energy were off by a median factor of 10, and by up to 10⁵. The other 14 were off by a median factor of about 6,000, and by up to 10¹⁰ or more, nearly all too low, as were all 7 at attractive centres.", "barriers": "Missed. The cross-sections' own had a value for only 11, which missed by 0.02 eV on average, or as much as their size. Of the 16 classical barriers on the curves, 8 were under 0.1 eV, and the rest were 0.12 to 2.3 eV. So a high barrier or a small cross-section here doesn't show that the real capture is slow."}, "known_error": "A random sample, of 69 levels of 25 defects, was repeated in HSE06 in a cell about twice as large, at one k-point. In gaps over 2 eV the levels moved by 0.3% of the gap on average, the relaxation energies by 1.5% of their mean and the barriers by 5% of theirs. In narrower gaps those were 1.3%, 7% and 27%, the last mostly in a few cases. Cross-sections typically moved under twofold, but at worst by over 10⁵ (in Ge). By the later, fuller set of those repeats, about one in nine distances between the minima, and one in seven Huang–Rhys factors, moved by 10% or more. Searching 26 crossings in all coordinates changed their barriers by about 20% of their mean, and lowered 5 by over 0.1 eV. In a small cell, VASP's HSE06 repeated 172 sums of the two relaxation energies to 0.3% of their mean in the wider gaps, and to 0.5% in the narrower. In one more it ended in another electronic state, and was 55% higher. A barrier that rests on an extended curve is rough. Searching 61 defects again, with three times the random moves, found a lower state at 7 of their 183 stable charges (4%).", "definitions": "Q is the mass-weighted distance along the straight line from the higher charge's minimum (x = 0) to the lower's (x = 1). A charge's relaxation energy is its energy at the other's structure above its own minimum. Its phonon energy is from the cell's curvature along Q about that minimum, and its Huang–Rhys factor counts the phonons in its relaxation. A barrier on the curves is the least classical energy at which the two states meet, with the carrier at its band's edge. Tunnelling or a crossing off the line can make a real activation energy far lower, and a repulsive centre's field adds to it. Marcus's is (released − λ)²/4λ, for the mean relaxation energy λ, where the two are within twofold. A capture is inverted if it releases more than the final charge's relaxation energy. Light's energies are vertical ones, between the level and that band's edge. They're given where they lie in the gap and both charges keep the carrier on the defect, and don't show that it glows. A width is at half height, for a Gaussian. It takes one vibration along the line for all those in the cell, and so is narrower than they would give wherever soft and stiff ones both take part. A cross-section is for direct capture by many phonons alone, into one final structure, and is the coefficient over √(3kT/m), with the density-of-states mass. It leaves out capture through excited or hydrogen-like states, other vibrations, Auger capture and light, so a real one can be far larger. The carrier is taken to be in its band, though many oxides trap holes by themselves. A host's atom between the sites, with an empty site beside it, has sometimes just swung aside by about 1 Å, with its bonds whole. A small v is a vacancy.", "notes_with_values_in_HSE06_unless_they_name_another_method": ["Some of these results are doubtful; see the notes after them."], "band_gap_eV": {"HSE06": 3.14, "DD-r²SCAN": 3.5, "HISS": 3.68, "r²SCAN": 2.61}, "level_above_valence_band_eV": {"HSE06": 1.24, "DD-r²SCAN": 1.36, "HISS": 1.51, "r²SCAN": 0.85}, "distance_between_the_minima_u½Å": {"HSE06": 1.09, "DD-r²SCAN": 1.11, "HISS": 1.14, "r²SCAN": 1.05}, "longest_move_of_an_atom_Å": {"HSE06": 0.19, "DD-r²SCAN": 0.16, "HISS": 0.21, "r²SCAN": 0.12}, "part_of_each_relaxation_energy_from_ions_beyond_the_cell_eV": 0.09, "states": [{"charge": 0, "net_spin_μB": 1, "structure_in_HSE06": "One H lies between the sites, with 3 Si at 1.94 Å and 6 C at 2.10 to 2.31 Å.", "relaxation_energy_eV": {"HSE06": 0.64, "DD-r²SCAN": 0.65, "HISS": 0.75, "r²SCAN": 0.55}, "phonon_energy_meV": {"HSE06": 63, "DD-r²SCAN": 62, "HISS": 66, "r²SCAN": 60}, "Huang_Rhys_factor": {"HSE06": 9.5, "DD-r²SCAN": 9.8, "HISS": 11.0, "r²SCAN": 8.5}}, {"charge": -1, "net_spin_μB": 0, "structure_in_HSE06": "One H lies between the sites, with 3 Si at 1.77 Å.", "relaxation_energy_eV": {"HSE06": 0.72, "DD-r²SCAN": 0.73, "HISS": 0.84, "r²SCAN": 0.61}, "phonon_energy_meV": {"HSE06": 70, "DD-r²SCAN": 69, "HISS": 73, "r²SCAN": 66}, "Huang_Rhys_factor": {"HSE06": 9.7, "DD-r²SCAN": 10.0, "HISS": 11.0, "r²SCAN": 8.7}}], "electron_capture": {"reaction": "H_i(0) + e⁻ → H_i(-1)", "centre": "neutral", "energy_released_eV": {"HSE06": 1.9, "DD-r²SCAN": 2.15, "HISS": 2.17, "r²SCAN": 1.76}, "Marcus's_barrier_eV": {"HSE06": 0.55, "DD-r²SCAN": 0.77, "HISS": 0.6, "r²SCAN": 0.6}, "emitted_light_eV": {"HSE06": 1.19, "DD-r²SCAN": 1.42, "HISS": 1.33, "r²SCAN": 1.15}, "its_width_at_0_K_eV": {"HSE06": 0.53, "DD-r²SCAN": 0.53, "HISS": 0.58, "r²SCAN": 0.48}, "absorbed_light_that_frees_the_carrier_eV": {"HSE06": 2.54, "DD-r²SCAN": 2.8, "HISS": 2.93, "r²SCAN": 2.31}, "direct_multiphonon_cross_section_at_300_K_cm²": {"HSE06": 1.1e-18, "DD-r²SCAN": 4.8e-20, "HISS": 5e-19, "r²SCAN": 7.1e-19}, "its_range_among_the_hybrids_in_decades": 1.4, "in_HSE06": {"coupling_eV_per_u½Å": 0.06, "coupling_taken_at": "H_i(-1)", "Sommerfeld_factor_at_300_K": 1.0, "coefficient_at_300_K_cm³_per_s": 2.3e-11, "cross_section_cm²": {"150 K": 8.9e-19, "450 K": 2.4e-18}, "its_activation_energy_near_300_K_eV": 0.03}}, "hole_capture": {"reaction": "H_i(-1) + h⁺ → H_i(0)", "centre": "attractive", "energy_released_eV": {"HSE06": 1.24, "DD-r²SCAN": 1.36, "HISS": 1.51, "r²SCAN": 0.85}, "barrier_rests_on_an_extended_curve_in": "DD-r²SCAN, HISS and r²SCAN", "barrier_on_the_curves_eV": {"r²SCAN": 0.05}, "Marcus's_barrier_eV": {"HSE06": 0.11, "DD-r²SCAN": 0.16, "HISS": 0.16, "r²SCAN": 0.03}, "emitted_light_eV": {"HSE06": 0.6, "DD-r²SCAN": 0.71, "HISS": 0.75, "r²SCAN": 0.3}, "its_width_at_0_K_eV": {"HSE06": 0.48, "DD-r²SCAN": 0.48, "HISS": 0.52}, "absorbed_light_that_frees_the_carrier_eV": {"HSE06": 1.96, "DD-r²SCAN": 2.08, "HISS": 2.35, "r²SCAN": 1.46}, "doubts_on_the_cross_section": "The coupling along the line is very weak, as it is where symmetry forbids it, so other vibrations, or a band just past the edge, may carry the capture. An attractive centre often captures much faster through its hydrogen-like states.", "direct_multiphonon_cross_section_at_300_K_cm²": {"HSE06": 3.8e-19, "DD-r²SCAN": 1.3e-19, "HISS": 1.3e-19, "r²SCAN": 3.1e-18}, "its_range_among_the_hybrids_in_decades": 0.5, "in_HSE06": {"coupling_eV_per_u½Å": 0.0004, "coupling_taken_at": "H_i(0)", "Sommerfeld_factor_at_300_K": 13.0, "coefficient_at_300_K_cm³_per_s": 3.5e-12, "cross_section_cm²": {"150 K": 6.3e-19, "450 K": 3.4e-19}, "its_activation_energy_near_300_K_eV": -0.01}}, "agreement_between_methods": {"the_level_lies": {"in the gap's lower half": "HSE06, DD-r²SCAN, HISS and r²SCAN"}, "the_lower_barrier_on_the_curves_is": {"the hole's": "HSE06, DD-r²SCAN, HISS and r²SCAN"}, "the_electron's_capture_is": {"inverted": "HSE06, DD-r²SCAN, HISS and r²SCAN"}, "the_hole's_capture_is": {"inverted": "HSE06, DD-r²SCAN, HISS and r²SCAN"}, "range_of_λ_among_the_hybrids_as_percent_of_its_mean": 16}, "atoms_in_HSE06": {"orbital_that_takes_the_carrier": "By Löwdin's projections at x = 0.5 and one k-point, which can make like atoms differ, it has 39% on H1 (mostly s), 5% on C5 (mostly p) and 5% on C4 (mostly p), and 4% on the half of the atoms that is furthest from the defect.", "bonds_and_near_distances_that_change_most_Å_from_0_to_-1": ["Si2–H1 1.940 → 1.767", "Si1–H1 1.940 → 1.768", "Si3–H1 1.940 → 1.769", "Si2–C8 1.895 → 1.966", "Si3–C9 1.895 → 1.966", "Si1–C7 1.895 → 1.965"], "columns": "atom | place at x = 0, in Å from the defect's middle | move to x = 1, in Å | moments at x = 0 and 1, in μB | Bader charges likewise", "nearest_atoms": ["H1 | 0.00 0.00 0.00 | 0.00 0.00 -0.19 | 0.27 0.00 | -0.14 -0.72", "Si1 | 0.00 -1.76 -0.81 | 0.00 0.10 0.03 | 0.06 0.00 | 2.83 2.85", "Si2 | 1.53 0.88 -0.81 | -0.09 -0.05 0.03 | 0.06 0.00 | 2.83 2.85", "Si3 | -1.53 0.88 -0.81 | 0.08 -0.05 0.03 | 0.06 0.00 | 2.83 2.85", "C1 | 0.00 -1.78 1.10 | 0.00 -0.01 0.02 | 0.04 0.00 | -2.82 -2.84", "C2 | -1.54 0.89 1.10 | -0.01 0.01 0.02 | 0.04 0.00 | -2.82 -2.84", "C3 | 1.54 0.89 1.10 | 0.01 0.01 0.02 | 0.04 0.00 | -2.82 -2.84", "C4 | 1.55 -0.90 -1.45 | 0.03 -0.02 -0.03 | 0.04 0.00 | -2.84 -2.86", "C5 | 0.00 1.80 -1.45 | 0.00 0.04 -0.03 | 0.04 0.00 | -2.84 -2.86", "C6 | -1.56 -0.90 -1.45 | -0.03 -0.02 -0.03 | 0.04 0.00 | -2.84 -2.86", "C7 | 0.00 -3.55 -1.43 | 0.00 0.03 0.01 | 0.01 0.00 | -2.85 -2.84", "C8 | 3.08 1.78 -1.43 | -0.03 -0.01 0.01 | 0.01 0.00 | -2.85 -2.84", "C9 | -3.08 1.78 -1.43 | 0.03 -0.01 0.01 | 0.01 0.00 | -2.85 -2.84"]}, "curves_in_HSE06": {"columns": "x | Q in u½Å | the cell's energy in eV above its own minimum, of H_i(0) | of H_i(-1). Brackets mark a point that the curve leaves out, as one charge's electrons are changing their state there or before it, and a dash one that wasn't obtained.", "points": ["-2.13 | -2.32 | 2.601 | (4.952)", "-1.57 | -1.70 | 1.401 | 3.496", "-1.03 | -1.12 | 0.601 | 2.309", "-0.50 | -0.54 | 0.142 | 1.340", "0.00 | 0.00 | 0.000 | 0.630", "0.25 | 0.27 | 0.035 | 0.364", "0.50 | 0.54 | 0.140 | 0.166", "0.75 | 0.82 | 0.312 | 0.043", "1.00 | 1.09 | 0.553 | 0.000", "1.46 | 1.58 | 1.161 | 0.151", "1.90 | 2.07 | (1.741) | 0.612", "2.35 | 2.55 | – | 1.409", "2.81 | 3.06 | – | 2.606"]}, "host_crystal": {"primitive_cell_Å": ["3.0779 0.0000 0.0000", "-1.5390 2.6655 0.0000", "0.0000 0.0000 10.0772"], "supercell_matrix": [[0, 4, 0], [2, -1, -1], [-5, -2, 0]], "nearest_image_Å": 12.3, "means_over_directions_in_r²SCAN": {"optical_permittivity": 6.64, "static_permittivity": 10.0, "mean_longitudinal_optical_phonon_meV": 121}, "masses_of_one_band_and_valley_in_HSE06": {"electron": {"density_of_states": 0.35, "harmonic_mean": 0.34}, "hole": {"density_of_states": 1.6, "harmonic_mean": 0.68}}}, "notes_on_the_results": {"notes_with_values_in_HSE06_unless_they_name_another_method": ["H_i(0) is never the lowest charge (a negative U), by at least 0.57 eV: +1 and -1 are equal at 1.78 eV from the valence band's edge.", "This H_i(-1) lies 0.03 eV above the lowest that was found at that charge. The level between the two charges' lowest states is at 1.21 eV from the valence band's edge."]}, "run_times": ["HSE06 relaxation and search for lower electronic states in our DFT code, 3 runs (161 atoms): 24 to 28 s each on one H200.", "HSE06 in our DFT code: both charges' relaxations, the points of both curves, and the searches for lower electronic states (161 atoms): 182 s on one H200.", "HSE06 relaxation of the perfect supercell, and band edges in the primitive cell, in our DFT code (160 atoms): 14 s on one H200.", "HSE06 electron–phonon couplings with the band edges in our DFT code (161 atoms): 109 s on one H200.", "DD-r²SCAN in our DFT code: both charges' relaxations, the points of both curves, and the searches for lower electronic states (161 atoms): 209 s on one H200.", "DD-r²SCAN relaxation of the perfect supercell, and band edges in the primitive cell, in our DFT code (160 atoms): 15 s on one H200.", "HISS in our DFT code: both charges' relaxations, the points of both curves, and the searches for lower electronic states (161 atoms): 220 s on one H200.", "HISS relaxation of the perfect supercell, and band edges in the primitive cell, in our DFT code (160 atoms): 38 s on one H200.", "r²SCAN in our DFT code: both charges' relaxations, the points of both curves, and the searches for lower electronic states (161 atoms): 567 s on 32 vCPUs (AMD EPYC).", "r²SCAN relaxation of the perfect supercell, and band edges in the primitive cell, in our DFT code (160 atoms): 17 s on 32 vCPUs (AMD EPYC)."]}